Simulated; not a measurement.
{"defect": "a dangling bond on O, backed by one Si", "passivant": "H", "place": "3.3 Å into the amorphous SiO₂ from interface 1, the Si face, (0001), of 4H-SiC under SiO₂", "stack": "SiO₂ on the polar faces of 4H-SiC", "series": ["one dangling bond's passivants (at H191, a dangling bond on O, backed by one Si) in a stack of SiO₂ on the polar faces of 4H-SiC, by the passivant", "H on the dangling bonds in a stack of SiO₂ on the polar faces of 4H-SiC"], "model": "The clean cell has 282 atoms and is 11.1 × 11.1 Å in the plane. It repeats 15 Å of 4H-SiC and 11 Å of amorphous SiO₂, with no vacuum. In the plane the 4H-SiC has r²SCAN's lattice constant (a = 3.078 Å). The film is one small, fully bonded network of about 2.2 g/cm³, which stands in for the glass. Interface 1 has 11 Si–O bonds to the film, with one C adatom on three Si. Interface 2 has eight C–Si and three C–O bonds to the film. The cell is one of 48 networks that were annealed by switching bonds under a model of springs, with eight H atoms on chosen sorts of site. The learned potential PET-MAD relaxed the lowest, and r²SCAN chose among eight for a low energy, a clean gap, a small field in the channel and a usual density. The cell was aged until 47 anneals and pushes with PET-MAD proposed nothing that r²SCAN put 0.01 eV lower. r²SCAN then relaxed its atoms and its period. A real interface has many local structures, and this is only one.", "method": "Plane-wave PAW DFT in our DFT code, with waves that fade out about a cutoff of 510 eV and end at 561, the one k-point (¼, ¼, ¼) and 0.01 eV of Gaussian smearing. The meta-GGA r²SCAN and the screened hybrid HSE06 each relaxed all the atoms, at a fixed lattice. The learned potential PET-MAD, which knows no charge, relaxed 11 starts of the bare defect and 13 with the passivant, and proposed their forms. Rough neutral single points, and then the relaxed states' orbitals, suggested which charges could be stable with the Fermi level between about -1.6 and 4.7 eV on HSE06's scale below. No charge past ±4 was tried, nor past ±2 in a cell that differs from the clean one only by an O atom or an added H. r²SCAN relaxed the likeliest forms, and any that were built by rule, with the charge +1, 0 or −1 when bare and 0 with the passivant. In each charge that the passivated one held, it also relaxed any new form among the lowest two that another learned potential found from those forms and 32 or more distortions. HSE06 relaxed the lowest of them, and further starts. Each charge's lowest state was then solved again with a free spin and a search for lower electronic states. A charge counts only if it stays at the defect, and its periodic images are removed by this study's own solution of Komsa and Pasquarello's model for layered dielectrics. The single points are only of the charges that HSE06 holds. So small a cell can't show a shallow level. A layer's band edges are calculated apart, in the same functional on a k-mesh, and lined up by the potential at its inner atoms. They are the bulk material's, and lack a thin layer's confinement, though a monolayer's are those of the lone sheet. A crystal's have r²SCAN's shift from spin–orbit coupling, which nothing else has, and a glass's lie in the tails of its bands. No energy has vibrations or temperature.", "known_errors": "Against 10 measured activation energies of H₂'s reaction with dangling bonds and of the H's loss, with zero-point terms, HSE06 was 0.35 eV off on average (16% of their size). That missed our marks, but beat predicting no change between like cases. The others' mean misses were: HISS 0.36 eV (17%), r²SCAN 0.39 eV (18%). At the Si and Ge of a channel, its barriers counted from H₂ in the gas were on average 0.33 eV too low (21%), and its energies to free an H atom 0.48 eV too high (18%). Some of the measured barriers count from H₂ dissolved in the oxide, which could move that first error by 0.1 eV (6%) either way. Those are all in Si, SiGe, SiC or SiO₂, and no other material's, passivant's or step's energy was checked. r²SCAN's anharmonic X–H stretches were on average 2.6% from 12 measured ones, some of them on free surfaces. That failed our check, as it did no better between like cases than predicting no change. Against 10 measured levels of dangling bonds at Si and SiC under SiO₂, HSE06 was 0.58 eV off on average (28% of the gap). That failed our check, as it did no better between like cases than predicting no change. On Si its +1/0 levels were on average 0.31 eV too low (28%), and its 0/−1 levels 0.13 eV too high (12%). On SiC those of a C adatom over a second-layer C, which may not be the measured centre, were 2.01 eV too high (62%). On the hollow site, which was tried afterwards, its +1/0 level was 0.43 eV too low (13%), and its 0/−1 level 0.92 eV too high (28%). Against 46 measured levels of main-group defects in bulk crystals, placed in the middle of such stacks' channels, HSE06 gave a value for 43, and was 0.13 eV off on average (7% of the gap). That missed our marks, but beat predicting no change between like cases. Against 24 measured levels of transition metals placed likewise, HSE06 was 0.18 eV off on average (13% of the gap). That passed our check. Against 9 measured levels in insulators, which are less surely assigned, HSE06 gave a value for 7, and was 0.54 eV off on average (8% of the insulator's calculated gap), mostly too low. That missed our marks, but beat predicting no change between like cases. Against 36 measured valence offsets at insulators, HSE06 was 0.73 eV off on average (36% of their size), mostly too low. That missed our marks, but beat predicting no change between like cases. HSE06's isotropic hyperfine couplings were a median of 22% from 9 measured ones. That missed our marks, but beat predicting no change between like cases. This stack's HSE06 barrier for holes from 4H-SiC into amorphous SiO₂, at its (0001) face, is 0.64 eV (23%) under the median of 4 laboratories' measurements, which span 1.1 eV. This stack's HSE06 barrier for electrons from the valence edge of 4H-SiC into amorphous SiO₂, at its (0001) face, is 0.72 eV (12%) under one laboratory's measurement. A 4×4 k-mesh moved r²SCAN's formation energies of seven defects by up to 0.03 eV (about 1%) in a stack on Si that is 12 Å wide, and a Si vacancy's by 0.18 eV (about 5%) in one of 11 Å. The search for forms had one round unless the method says two, and it can miss a lower one, above all in a glass. After one round, a harder search put some charge over 0.1 eV lower in r²SCAN in 18 of 70 random defects, by 0.55 eV on average (19% of those formation energies) and up to 1.3. After two, a third round did so in 8 of 50 others, by 0.47 eV on average (23% of those formation energies) and up to 1.0. A state with fewer than two unpaired electrons had our DFT code's light search for lower electronic states, and its standard one lowered none of 180 such states. In 139 defects, VASP's r²SCAN levels on the same structures differed by 0.02 eV on average (0.8% of the first layer's HSE06 gap). In 73 cases drawn at random, a wider search from another seed found a passivated form over 0.1 eV lower in r²SCAN for 21, by up to 3.44 eV (74% of its binding energy). In 69 cases, VASP's r²SCAN binding energy on the same structures differed by 0.03 eV on average (0.5%).", "notes": ["The passivated site is the clean stack's own, which was built round this H.", "In each charge the search preferred forms in which the passivant stays as a cap on that atom. One with other bonds can be lower.", "The lone interstitial: In HSE06's charge +1 it brings the new bond O270–H283. In HSE06's charge −1 it brings the new bond Si202–H283.", "Bare: The defect may have further levels in its own layer's wider gap, since a charge whose orbital lies in the bands of 4H-SiC can't be kept on it here.", "With the passivant: No other charge was run, as no form had an orbital at the defect that could take one in that range. This cell can't show a shallow level.", "With the passivant: The defect may have further levels in its own layer's wider gap, since a charge whose orbital lies in the bands of 4H-SiC can't be kept on it here."], "conventions": "Edges, levels and orbitals count from each functional's own valence edge of 4H-SiC, where that layer comes nearest to the bare defect, though a lone interstitial inside that layer counts from the edge at its own place. A built-in field makes that edge vary with depth, which moves any energy that changes the charge. A binding energy is what it takes to remove the passivant, and a reaction energy is negative where passivation gives energy off. An energy at an edge or at mid-gap has the Fermi level there in 4H-SiC, and each defect in its lowest held charge. Atoms keep their numbers in the clean stack, added ones follow those, and z runs across the layers. Each near atom is at its periodic image nearest the defect, so a bond may cross the cell's edge. An IAO charge is an atom's charge in our DFT code's intrinsic atomic orbitals.", "band_edges_eV": {"HSE06": {"4H-SiC": {"valence": 0.0, "conduction": 3.13}, "amorphous SiO₂": {"valence": -2.31, "conduction": 5.17}}, "HISS": {"4H-SiC": {"valence": 0.0, "conduction": 3.67}, "amorphous SiO₂": {"valence": -2.66, "conduction": 5.88}}, "TASK": {"4H-SiC": {"valence": 0.0, "conduction": 2.96}, "amorphous SiO₂": {"valence": -2.13, "conduction": 6.36}}, "r²SCAN": {"4H-SiC": {"valence": 0.0, "conduction": 2.6}, "amorphous SiO₂": {"valence": -1.88, "conduction": 4.48}}, "G₀W₀ from HSE06, in the bulk crystal, on HSE06's scale, with no like correction to the defect's levels": {"known_error": "G₀W₀'s edges aren't shown to be better than the hybrids'. It has no vertex terms or vibrations, its gap of Si is 1.41 eV, or 26% over the 1.12 measured at room temperature, and a start from r²SCAN made seven crystals' gaps 6 to 15% narrower.", "4H-SiC": {"valence": -0.68, "conduction": 3.01}}}, "binding_energy_eV": {"against a free H atom": {"with both in charge 0": {"HSE06": 5.54, "HISS": 5.58, "r²SCAN": 5.52}, "at the valence edge": {"HSE06": 5.54, "HISS": 5.58, "r²SCAN": 5.52}, "at mid-gap": {"HSE06": 5.06, "HISS": 5.28, "r²SCAN": 4.81}, "at the conduction edge": {"HSE06": 3.49, "HISS": 3.44, "r²SCAN": 3.51}}, "against interstitial H, as found at one place 4.1 Å into the amorphous SiO₂": {"at the valence edge, where HSE06 gives that the charge +1": {"HSE06": 2.77, "r²SCAN": 3.16}, "at mid-gap, where HSE06 gives that the charge +1": {"HSE06": 3.86, "r²SCAN": 3.75}, "at the conduction edge, where HSE06 gives that the charge −1": {"HSE06": 2.35, "r²SCAN": 2.32}}}, "reaction_energy_at_mid-gap_eV": {"exchanging atoms with H₂ molecules": {"HSE06": -2.79, "HISS": -3.01, "r²SCAN": -2.47}}, "effect on the gap of 4H-SiC": {"bare, it has a deep level in the gap; with the passivant, it is neutral across the gap": ["HSE06", "HISS", "r²SCAN"]}, "lowest_held_charges_as_the_Fermi_level_rises_through_that_gap": {"bare": {"HSE06": ["0", "−1"], "HISS": ["0", "−1"], "TASK": ["0", "−1"], "r²SCAN": ["0", "−1"]}, "passivated": {"HSE06": ["0"], "HISS": ["0"], "r²SCAN": ["0"]}}, "charge_transition_levels_eV": {"bare": {"0/−1": {"HSE06": 1.09, "HISS": 1.53, "TASK": 0.44, "r²SCAN": 0.59}}, "passivated": "No deep level was found."}, "agreement_of_the_functionals": {"spread_of_the_binding_energy_at_mid-gap": "0.47 eV, or 9% of HSE06's binding energy", "all_give_the_reaction_with_the_elements_one_sign": true, "all_give_one_effect_on_the_gap": true}, "bare_at_mid-gap_in_HSE06": [{"charge": "−1", "net_spin_moment_mu_B": 0, "atoms": [{"atom": "O190", "bonds_angstrom": {"Si200": 1.528}, "iao_charge": -1.03, "iao_charge_in_the_clean_stack": -0.85}], "largest_move_of_a_host_atom_angstrom": {"within 5 Å": 0.26, "beyond": 0.11}, "localised_orbitals": [{"eV": -0.56, "spin": "both", "filling": 1.0, "share_on_the_near_atoms": 0.44, "largest_shares": {"O190": 0.32}}, {"eV": 1.03, "spin": "both", "filling": 1.0, "share_on_the_near_atoms": 0.99, "largest_shares": {"O190": 0.82}}, {"eV": 1.03, "spin": "both", "filling": 1.0, "share_on_the_near_atoms": 0.98, "largest_shares": {"O190": 0.83}}], "included_correction_for_periodic_images_eV": 0.18}], "passivated_in_HSE06": [{"charge": "0", "net_spin_moment_mu_B": 0, "atoms": [{"atom": "O190", "bonds_angstrom": {"H191": 0.965, "Si200": 1.597}, "bond_angles_degrees": [120.6], "iao_charge": -0.85, "iao_charge_in_the_clean_stack": -0.85}, {"atom": "H191", "bonds_angstrom": {"O190": 0.965}, "iao_charge": 0.4, "iao_charge_in_the_clean_stack": 0.4}], "distances_across_the_defect_angstrom": {"O190–H191": 0.96}, "largest_move_of_a_host_atom_angstrom": {"within 5 Å": 0.0, "beyond": 0.0}, "included_correction_for_periodic_images_eV": 0.0, "near_atoms_angstrom": {"H191": [0.19, 0.11, -0.43], "O190": [-0.19, -0.11, 0.43], "Si200": [-1.6, 0.5, 0.87], "O279": [1.32, 0.0, -1.87], "O278": [-2.76, 0.12, -0.19], "O244": [-1.49, 2.12, 0.99], "O267": [2.54, -1.26, 0.3], "Si219": [2.42, -1.12, -1.3], "O227": [-2.03, -0.19, 2.26], "O234": [-1.04, -2.24, -1.96], "O269": [1.42, 1.36, 2.67], "H182": [-1.5, 2.79, -1.3], "Si166": [1.12, 0.22, -3.53], "O221": [1.39, -2.73, 2.14], "O225": [1.99, -2.53, -1.99], "C181": [-1.48, 2.75, -2.39], "Si192": [-1.53, -0.49, 3.76], "C159": [-0.62, -0.21, -4.09], "O265": [-0.53, -1.77, 3.79]}}], "hydrogen's_vibrations_in_r²SCAN": {"charge": "0", "stretches_with_only_that_bond's_atoms_moving_per_cm": [{"bond": "O190–H191", "length_angstrom": 0.968, "with_H": {"harmonic": 3642, "anharmonic_fundamental": 3409}, "with_D": {"harmonic": 2652, "anharmonic_fundamental": 2528}}], "harmonic_modes_of_its_H_with_all_other_atoms_held_per_cm": [438, 965, 3535], "their_zero_point_energy_eV": {"H": 0.306, "D": 0.217}}, "higher_forms_with_the_passivant": {"charge 0": {"r²SCAN": [{"eV_higher": 0.05, "net_spin_moment_mu_B": 0}]}}, "run_times": ["r²SCAN relaxation in our DFT code, 36 runs (281 to 283 atoms): 45 to 1,413 s each on 16 vCPUs (AMD EPYC, Intel Xeon).", "search of the defect's forms with the learned potential PET-MAD, 4 runs (281 to 283 atoms): 231 to 861 s each on 16 vCPUs (AMD EPYC, Intel Xeon).", "r²SCAN single point with a search for lower states in our DFT code, 7 runs (281 to 283 atoms): 92 to 458 s each on 16 vCPUs (AMD EPYC, Intel Xeon).", "r²SCAN rough single points on the proposed forms in our DFT code, 6 runs (281 to 283 atoms): 23 to 134 s each on 16 vCPUs (AMD EPYC, Intel Xeon).", "HSE06 relaxation in our DFT code, 2 runs (281 to 282 atoms): 221 to 667 s each on 16 vCPUs (AMD EPYC).", "HSE06 single point with a search for lower states in our DFT code, 7 runs (281 to 283 atoms): 27 to 55 s each on one H200.", "HSE06 relaxation in our DFT code, 6 runs (281 to 283 atoms): 13 to 19 s each on one H200.", "HISS single point with a search for lower states in our DFT code, 4 runs (281 to 282 atoms): 53 to 82 s each on one H200.", "TASK single point with a search for lower states in our DFT code, 3 runs (281 to 282 atoms): 84 to 277 s each on 16 vCPUs (AMD EPYC).", "relaxations with a learned potential, and not DFT, 7 runs (282 to 283 atoms): 9 to 17 s each on one shared H100.", "r²SCAN displacements of hydrogen in our DFT code (282 atoms): 255 s on 16 vCPUs (AMD EPYC)."]}